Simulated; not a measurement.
{"formula": "NbS", "space_group": "Pnma", "property": "relaxed structure and formation energy", "method": {"name": "r²SCAN", "program": "dft", "known_error": "On compounds other than oxides and halides in our tests, it missed measured formation enthalpies by 0.06 eV per atom and volumes by 1.6% on average. Its competing phases and elements may have used any of our builds. Put on one zero, their energies agreed within 0.13 meV per atom in nine of ten, but about one magnetic run in fifty ended in another state."}, "notes": ["A learned potential took the relaxation's first steps, and DFT finished it. No distortion of lower symmetry was looked for, except any that an order of spins or orbitals brings, so the crystal may be unstable against one.", "The hull is built from a list of measured and predicted phases of these elements, in the same method. Most of those were relaxed by a learned potential and then loosely by DFT, which in a few left the potential's cell as it was.", "In our tests the cohesive energies of 22 transition metals missed by 0.4 eV per atom on average, and a compound carries its elements' errors in proportion.", "The states at the Fermi level are averaged over about 0.1 eV.", "The formation energy is relative to bcc Nb and orthorhombic S₈."], "structure": {"cell": {"a": 6.449, "b": 3.33, "c": 5.975}, "sites": [["Nb", "4c", 0.0104, 0.25, 0.1973], ["S", "4c", 0.2188, 0.25, 0.5767]], "relaxed_in": "r²SCAN", "before_relaxation": {"source": "a calculated one from the Alexandria database", "space_group": "Pnma", "cell": {"a": 6.499, "b": 3.321, "c": 5.974}, "sites": [["Nb", "4c", 0.0068, 0.25, 0.2082], ["S", "4c", 0.225, 0.25, 0.5779]]}}, "values": {"formation_energy_eV_per_atom": -1.106, "energy_above_hull_meV_per_atom": 45, "cohesive_energy_eV_per_atom": 5.8, "band_gap_eV": 0.0, "states_at_fermi_level_per_eV_per_atom": 0.67, "unenhanced_sommerfeld_coefficient_mJ_per_K2_per_mol_of_atoms": 1.57, "density_g_per_cm3": 6.47, "volume_Å3_per_atom": 16.04, "magnetic_order": "none", "dimensions_of_bonding": 3, "is_polar": false, "nearest_neighbours_Å": {"Nb–S": 2.49}, "neighbours": {"Nb": "6 S at 2.49 to 2.63 Å and 6 Nb (2 at 2.89, 2 at 3.29 and 2 at 3.33 Å) [NbS₆ octahedron, angles 79 to 110°]", "S": "6 Nb at 2.49 to 2.63 Å"}, "lowest_mixture_of_other_formulas": [{"formula": "Nb3S4", "space_group": "P6_3/m", "share_of_atoms": 0.768, "formation_energy_eV_per_atom": -1.303, "structure_is_from": "the Materials Project"}, {"formula": "Nb14S5", "space_group": "Pnma", "share_of_atoms": 0.232, "formation_energy_eV_per_atom": -0.649, "structure_is_from": "the Materials Project"}], "energy_above_that_mixture_meV_per_atom": 45}, "measured": ["Measured on NbS (P-6m2): volume 15.55 Å³/atom (diffraction)."], "notes_on_the_results": {"notes": ["Through its 6 S, Nb shares faces with 2 Nb, edges with 6 Nb, and corners with 12 Nb (Nb–S–Nb 127 to 140°).", "Another structure of this formula, a measured one (COD 1539266) in space group P6_3/mmc, lies 34 meV per atom above the crystal.", "No lower state came from starting with parallel or opposed spins. The first, coarse run had moments, which died in the relaxation."]}, "run_times": {"relaxation_and_ground_state": ["The learned potential PET-MAD, first guess at the structure, which DFT may not use (8 atoms): 13 s on 4 vCPUs (AMD EPYC).", "r²SCAN single point, 10 runs (8 atoms): from 7 s (270 k-points, light settings) to 17 s (270 k-points, spin-polarised, light settings) on 4 vCPUs (AMD EPYC), summing to 2.0 min.", "r²SCAN single point, 2 runs (16 atoms, 128 k-points, spin-polarised, light settings): 8 to 9 s each on 16 vCPUs (AMD EPYC).", "r²SCAN relaxation, 3 runs (8 atoms): from 9 s (660 k-points, 6 steps) to 12 s (300 k-points, spin-polarised, 7 steps) on 16 vCPUs (AMD EPYC), summing to 32 s.", "r²SCAN single point with band energies (8 atoms, 360 k-points, bands at 292 k-points): 8 s on 16 vCPUs (AMD EPYC).", "Together these used 24 vCPU-minutes."]}}